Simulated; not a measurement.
{"formula": "CaLa2Pt9", "space_group": "R-3m", "property": "electric field gradients and quadrupole couplings", "method": {"name": "r²SCAN", "program": "dft", "known_error": "These runs use's own PAW data, which differ from the ground state's."}, "notes": ["The gradients are for atoms at rest. Vzz is the tensor's principal value of largest size. A coupling is the size of eQVzz/h, for the isotope's tabulated quadrupole moment Q (Stone, IAEA, INDC(NDS)-0833, 2021). A site's number counts its element's sites in the structure's order.", "Spin–orbit coupling is left out, which can move the gradients at and beside Pt. In our tests it moved some heavy elements' by next to nothing, and Bi's in Bi₂Se₃ by over half."], "caution": "Some of these results are doubtful; see the notes after them.", "structure": {"cell": {"a": 5.444, "c": 26.817}, "sites": [["Ca", "3a", 0, 0, 0], ["La", "6c", 0, 0, 0.1379], ["Pt", "3b", 0, 0, 0.5], ["Pt", "6c", 0, 0, 0.3324], ["Pt", "18h", 0.1651, 0.8349, 0.25]], "relaxed_in": "r²SCAN", "starting_structure": "a calculated one from the Alexandria database"}, "values": {"sites": {"Ca": {"Vzz_1e21_V_per_m2": 4.15, "asymmetry": 0.0, "isotope": "43Ca", "quadrupole_coupling_size_MHz": 4.09, "highest_NQR_line_MHz": 0.877}, "La": {"Vzz_1e21_V_per_m2": 1.67, "asymmetry": 0.0, "isotope": "139La", "quadrupole_coupling_size_MHz": 8.34, "highest_NQR_line_MHz": 1.79}, "Pt1": {"Vzz_1e21_V_per_m2": -27.7, "asymmetry": 0.0, "Vzz_axis": "along c"}, "Pt2": {"Vzz_1e21_V_per_m2": -9.41, "asymmetry": 0.0, "Vzz_axis": "along c"}, "Pt3": {"Vzz_1e21_V_per_m2": -23.1, "asymmetry": 0.79, "Vzz_axis": "at 31° to its shortest bond (to Pt)"}}}, "ground_state": {"method": "r²SCAN", "program": "dft", "energy_above_hull_meV_per_atom": 55, "magnetic_order": "none"}, "notes_on_the_results": {"notes": ["By Löwdin's projections in the DFT code, Pt1's d orbitals hold 8.96 electrons, and dxy + dx²−y² − (dxz + dyz)/2 − dz² is +0.14, with z along the axis of Vzz; Pt2's d orbitals hold 9.08 electrons, and dxy + dx²−y² − (dxz + dyz)/2 − dz² is +0.25, with z along the axis of Vzz; Pt3's d orbitals hold 8.96 electrons, and dxy + dx²−y² − (dxz + dyz)/2 − dz² is +0.11, with z along the axis of Vzz. These counts move charge from anions to cations, so they compare only between sites with like neighbours, and to about 0.03 electron. A positive imbalance makes Vzz more positive, but uneven p orbitals, which aren't counted, often outweigh it.", "The gradient at Pt1, Pt2 and Pt3 is what is left of large parts that cancel.", "At Ca and La, a coarser mesh of k-points may change the gradient by up to a quarter, or by 0.04 × 10²¹ V/m² where it is small.", "We haven't compared a gradient at Pt1, Pt2 and Pt3 with measurement, so the known error doesn't cover it."]}, "run_times": {"this_property": ["r²SCAN single point with electric field gradients (12 atoms, 864 k-points): 91 s on 4 vCPUs (Intel Xeon).", "r²SCAN single point with electric field gradients on a coarser k-mesh as a check (12 atoms, 500 k-points): 64 s on 4 vCPUs (Intel Xeon).", "r²SCAN single point (12 atoms, 500 k-points): 70 s on 4 vCPUs (Intel Xeon).", "Together these used 15 vCPU-minutes."]}}